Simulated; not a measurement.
{"formula": "NiRuSb4", "space_group": "P2/m", "property": "plasma frequency and Fermi velocity", "method": {"name": "r²SCAN", "program": "The DFT code and BoltzTraP2 26.3.1", "known_error": "In our tests on 28 metals, its plasma frequencies missed the measured ones by 13% in the median and were mostly too high, most of all in the magnets Fe and FeSn, at 1.7 and 2.6 times the measured."}, "notes": ["BoltzTraP2 interpolated the bands from 218 irreducible k-points. The sums over the Fermi surface are at 300 K, without spin–orbit coupling. The plasma frequency is Drude's, unscreened. All electrons are taken to have one mean free path λ, which isn't calculated. Correlations that make electrons heavier are left out.", "These are the figures of the magnetic order that is given, and can change much with that order.", "The remaining notes are on the crystal's structure and ground state.", "The magnetic orders were compared without spin–orbit coupling, which is strong on Ru, and can change which is lowest.", "r²SCAN can give a metal moments that are too large, or that the real one lacks, and can choose the wrong order."], "caution": "The crystal's structure or ground state is in some doubt; see the notes after the results.", "values": {"plasma_frequency_eV": 3.17, "rms_fermi_velocity_1e5_m_per_s": 6.33, "resistivity_times_mean_free_path_1e-16_ohm_m2": 31.8, "lowest_plasma_frequency_eV": 2.03, "highest_plasma_frequency_eV": 4.39, "resistivity_times_mean_free_path_along_best_axis_1e-16_ohm_m2": 17.5, "resistivity_times_mean_free_path_along_worst_axis_1e-16_ohm_m2": 68.4}, "structure": {"cell": {"a": 5.707, "b": 3.45, "c": 6.533, "beta": 90.18}, "sites": [["Ni", "1a", 0, 0, 0], ["Ru", "1h", 0.5, 0.5, 0.5], ["Sb", "2m", 0.1895, 0, 0.6432], ["Sb", "2n", 0.2996, 0.5, 0.1365]], "relaxed_in": "r²SCAN", "starting_structure": "a calculated one from the Open Quantum Materials Database"}, "ground_state": {"method": "r²SCAN", "program": "dft", "energy_above_hull_meV_per_atom": 34, "magnetic_order": "antiferromagnetic", "kind_of_order_is_decided_in_this_method": false}, "notes_on_the_results": {"notes": ["The plasma frequency is 4.39 eV along b, 2.61 at 6° from [101] and 2.03 at 2° from [10−1], with a root mean square of 3.17. On their own k-mesh, these sums have 0.21 states per eV and atom at the Fermi level.", "The resistivity times λ is 17.5 × 10⁻¹⁶ Ω m² along b, 44.6 at 5° from [101] and 68.4 at 3° from [10−1], with a harmonic mean of 31.8.", "The remaining notes are on the crystal's structure and ground state.", "The magnetic order is undecided, since the lowest states are too close to rank with confidence."]}, "run_times": {"this_property": ["r²SCAN single point with band energies, 3 runs (12 atoms, 336 k-points, spin-polarised): from 46 s (bands at 218 k-points) to 77 s (bands at 320 k-points) on 16 vCPUs (AMD EPYC), summing to 3.1 min.", "BoltzTraP2, band interpolation and Boltzmann transport, 2 runs (12 atoms, 14 bands): 4 s (80 irreducible k-points) and 5 s (218 irreducible k-points) on 4 vCPUs (AMD EPYC).", "Together these used 51 vCPU-minutes."]}}